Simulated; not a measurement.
{"formula": "Ba2NiWO6", "space_group": "Fm-3m", "property": "sound speeds, the Debye temperature, and rough estimates of the thermal conductivity", "method": {"name": "Christoffel's equation for sound, starting from the crystal as relaxed in rVV10", "program": "VASP 6.6.1", "run_in": "rVV10", "by_quantity": ["Debye temperature, longitudinal speed of sound, transverse speed of sound: rVV10, from the elastic constants"], "in_general": "The elastic constants, from strained cells in the ground state's own method, give the speeds and the Debye temperature. Cahill's model gives the conductivity of a glass, and Slack's formula a rough one for the crystal, with no scattering calculated and the anharmonicity guessed from Poisson's ratio. In our test on 51 measured crystals, with r²SCAN's elastic constants, Slack's was typically off by a factor of 2.6, either way. The ground state's own program gives the stresses. Our own scripts fit the elastic constants to them, and apply the published formulas."}, "structure": {"cell": {"a": 8.153}, "sites": [["Ba", "8c", 0.25, 0.25, 0.25], ["Ni", "4a", 0, 0, 0], ["W", "4b", 0.5, 0.5, 0.5], ["O", "24e", 0.2601, 0, 0]], "relaxed_in": "rVV10", "starting_structure": "a measured one from the Crystallography Open Database"}, "values": {"longitudinal_sound_speed_of_a_polycrystal_in_km/s": 5.55, "shear_sound_speed_of_a_polycrystal_in_km/s": 3.01, "Debye_mean_of_the_sound_speeds_in_km/s": 3.34, "highest_sound_speed_in_any_direction_in_km/s": 5.77, "lowest_sound_speed_in_any_direction_in_km/s": 2.61, "acoustic_impedance_of_a_polycrystal_in_MRayl": 41.7, "Debye_temperature_from_the_elastic_constants_in_K": 417, "least_lattice_thermal_conductivity_at_300_K_by_Cahill's_model_in_W/(m_K)": 0.99, "lattice_thermal_conductivity_at_300_K_by_Slack's_formula_in_W/(m_K)": 8.0}, "notes_on_the_results": {"notes": ["Sound, from the elastic constants by VASP's rVV10: in a polycrystal 5.55 km/s lengthwise and 3.01 in shear, from a bulk modulus of 141 GPa, a shear modulus of 67.9 GPa and a density of 7.51 g/cm³. Its acoustic impedance is 41.7 MRayl.", "The three waves' speeds in km/s are 5.28, 3.30 and 3.30 along a. Over all directions they range from 2.61 to 5.77.", "Debye temperature: 417 K, from a mean speed of 3.34 km/s, which is over the single crystal's directions and weights the slowest waves most.", "Cahill's model gives 0.99 W/(m K) at 300 K for the conductivity that its lattice would have as a glass, which is roughly the least that it could have.", "Slack's formula gives 8 W/(m K) at 300 K, for 10 atoms in the primitive cell and a Grüneisen parameter of 1.73, which is only guessed from Poisson's ratio, 0.29. No scattering of phonons was calculated."]}, "run_times": {"this_calculation": ["The learned potential PET-OMat, finite-difference Hessian to precondition DFT's relaxation, 5 runs (20 atoms): 10 to 11 s each on 4 vCPUs (Intel Xeon), summing to 52 s.", "VASP, rVV10 relaxation in a fixed cell for the elastic constants, 5 runs (20 atoms, 64 k-points, spin-polarised): from 4.9 min (2 steps) to 21 min (3 steps) on 32 vCPUs, summing to 71 min.", "Together these used 38 vCPU-hours."]}}